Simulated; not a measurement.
{"formula": "Sc4Pd4Pt5", "space_group": "I4/m", "property": "relaxed structure and formation energy", "method": {"name": "r²SCAN", "program": "our DFT code", "known_error": "On alloys and other crystals with few anions or none in our tests, it missed measured formation enthalpies by 0.05 eV per atom and volumes by 1.5% on average. Its competing phases and elements may have used any of our builds. Put on one zero, their energies agreed within 0.13 meV per atom in nine of ten, but about one magnetic run in fifty ended in another state."}, "notes": ["A learned potential took the relaxation's first steps, and DFT finished it. No distortion of lower symmetry was looked for, except any that an order of spins or orbitals brings, so the crystal may be unstable against one.", "The values with spin–orbit coupling rest on a further run, with no atom moved. All the others leave it out. In our tests on six compounds, our DFT code and VASP differed by 0.01 eV per atom on average in the coupling's effect on the formation energy.", "The hull is built from a list of measured and predicted phases of these elements, in the same method. Most of those were relaxed by a learned potential and then loosely by DFT, which in a few left the potential's cell as it was.", "In our tests the cohesive energies of 22 transition metals missed by 0.4 eV per atom on average, and a compound carries its elements' errors in proportion.", "The states at the Fermi level are averaged over about 0.1 eV.", "A label such as Pt1 counts that element's sites, in the structure's order.", "The formation energy is relative to hcp Sc (ferromagnetic in r²SCAN, unlike the real metal; the moments lower that metal by about 40 meV per Sc atom), fcc Pd (ferromagnetic in r²SCAN, unlike the real metal; the moments lower that metal by about 10 meV per Pd atom) and fcc Pt.", "Our list of phases has no other structure of this formula, so none was compared."], "values": {"formation_energy_eV_per_atom": -1.029, "energy_above_hull_meV_per_atom": 50, "cohesive_energy_eV_per_atom": 5.72, "band_gap_eV": 0.0, "states_at_fermi_level_per_eV_per_atom": 0.37, "unenhanced_sommerfeld_coefficient_mJ_per_K2_per_mol_of_atoms": 0.87, "density_g_per_cm3": 12.4, "volume_Å3_per_atom": 16.29, "magnetic_order": "none", "formation_energy_with_spin_orbit_eV_per_atom": -1.004, "band_gap_with_spin_orbit_eV": 0.0, "states_at_fermi_level_with_spin_orbit_per_eV_per_atom": 0.39, "dimensions_of_bonding": 3, "is_polar": false, "nearest_neighbours_Å": {"Sc–Pd": 2.71, "Sc–Pt": 2.72}, "neighbours": {"Sc": "4 Pd (1 at 2.71, 2 at 2.75 and 1 at 3.05 Å), 6 Pt at 2.72 to 2.84 Å and 2 Sc at 3.22 Å [cuboctahedron]", "Pd": "4 Sc (1 at 2.71, 2 at 2.75 and 1 at 3.05 Å), 3 Pt (2 at 2.86 and 1 at 2.89 Å) and 5 Pd (4 at 2.88 and 1 at 2.91 Å) [cuboctahedron]", "Pt1": "4 Sc at 2.72 Å and 8 Pt at 2.87 Å [cuboctahedron]", "Pt2": "5 Sc (2 at 2.76, 2 at 2.81 and 1 at 2.84 Å), 3 Pd (2 at 2.86 and 1 at 2.89 Å) and 4 Pt (2 at 2.87 and 2 at 2.89 Å) [cuboctahedron]"}, "lowest_mixture_of_other_formulas": [{"formula": "ScPt2", "space_group": "I4_1/amd", "share_of_atoms": 0.538, "formation_energy_eV_per_atom": -1.218, "structure_is_from": "Alexandria"}, {"formula": "ScPd3", "space_group": "Pm-3m", "share_of_atoms": 0.41, "formation_energy_eV_per_atom": -0.867, "structure_is_from": "the Materials Project"}, {"formula": "ScPt", "space_group": "Cmcm", "share_of_atoms": 0.051, "formation_energy_eV_per_atom": -1.32, "structure_is_from": "OQMD"}], "energy_above_that_mixture_meV_per_atom": 50}, "structure": {"cell": {"a": 10.263, "c": 4.022}, "sites": [["Sc", "8h", 0.1287, 0.232, 0], ["Pd", "8h", 0.0854, 0.6133, 0], ["Pt", "2a", 0, 0, 0], ["Pt", "8h", 0.3093, 0.4421, 0]], "relaxed_in": "r²SCAN", "before_relaxation": {"source": "a calculated one from the Alexandria database", "space_group": "I4/m", "cell": {"a": 10.326, "c": 4.056}, "sites": [["Sc", "8h", 0.1293, 0.2316, 0], ["Pd", "8h", 0.0859, 0.6135, 0], ["Pt", "2a", 0, 0, 0], ["Pt", "8h", 0.3093, 0.4427, 0]]}}, "notes_on_the_results": {"notes": ["The ScPt in the mixture lies 15 meV per atom below a measured form, which is in space group Pm-3m (COD 1523662).", "No lower state came from starting with parallel spins."]}, "run_times": {"relaxation_and_ground_state": ["The learned potential PET-MAD, first guess at the structure, which DFT may not use (13 atoms): 12 s on 4 vCPUs (AMD EPYC).", "Our DFT code, r²SCAN single point, 4 runs (13 atoms): from 10 s (48 k-points, spin-polarised) to 20 s (160 k-points, spin-polarised, light settings) on 4 vCPUs (Intel Xeon), summing to 60 s.", "Our DFT code, r²SCAN single point (13 atoms, 648 k-points): 24 s on 16 vCPUs (Intel Xeon).", "Our DFT code, r²SCAN relaxation (13 atoms, 180 k-points, 5 steps): 19 s on 16 vCPUs (Intel Xeon).", "Our DFT code, r²SCAN single point with band energies (13 atoms, 320 k-points, bands at 166 k-points): 26 s on 16 vCPUs (Intel Xeon).", "Our DFT code, r²SCAN single point with density of states (13 atoms, 81 k-points, 648-point k-mesh for the density of states): 6 s on 16 vCPUs (AMD EPYC).", "Our DFT code, r²SCAN+SOC single point with density of states (13 atoms, 81 k-points, 648-point k-mesh for the density of states): 41 s on 16 vCPUs (Intel Xeon).", "Together these used 36 vCPU-minutes."]}}